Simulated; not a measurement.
{"formula": "ZrO2", "space_group": "P2_1/c", "property": "point defect", "of": {"defect": "Zr vacancy"}, "method": {"name": "HSE06 supercell at one k-point, with the atoms relaxed from where r²SCAN left them after a search in PBEsol, and corrected for its size, with r²SCAN's changes of energy in a larger supercell of 144 atoms", "program": "VASP 6.6.1, with our DFT code for the band gap and the permittivities, and pydefect 0.10.1 for the correction", "known_error": "This sort of defect wasn't checked systematically, but donors' levels deeper than 0.1 eV were 0.3 eV from measured ones on average, and anion vacancies' 0.5 eV; those tests had no larger supercell and no relaxation in the hybrid."}, "notes": ["Charges from +2 to −4 were calculated, in a supercell of 72 atoms whose images lie 9.6 Å apart. There, at one mean-value k-point, away from Γ, VASP relaxed 84 defect structures with PBEsol, and then, with r²SCAN, the best at each charge that the defect held. A relaxation stops, often at its first step in the second functional, once it is predicted to gain under 4 meV more in the first or 8 meV in the second, and that gain is counted. One that runs out of steps may have up to 50 meV left. The size correction (after Kumagai and Oba) uses a static permittivity of 17 to 23 by axis.", "The remaining notes are on the crystal's structure and ground state.", "The gap in r²SCAN is typically 20 to 30% too narrow, by our tests."], "caution": "Some of these results are doubtful; see the notes after them.", "values": {"stable_charges": null, "transition_levels": null}, "structure": {"cell": {"a": 5.154, "b": 5.225, "c": 5.332, "beta": 99.41}, "sites": [["Zr", "4e", 0.2239, 0.0422, 0.2903], ["O", "4e", 0.0503, 0.7427, 0.5222], ["O", "4e", 0.4313, 0.1674, 0.6551]], "relaxed_in": "r²SCAN", "starting_structure": "a measured one from the Crystallography Open Database"}, "ground_state": {"method": "r²SCAN", "program": "our DFT code", "energy_above_hull_meV_per_atom": 0, "magnetic_order": "none"}, "notes_on_the_results": {"notes": ["VASP then relaxed the perfect cell and eight of the defect's structures in HSE06, on the same lattice. The perfect cell's atoms moved by up to 0.01 Å, which gained 0.03 eV, and the defect's structures were given the same moves beforehand. The valence-band top is the perfect cell's highest level, moved by r²SCAN's step from its k-point to the true top. The gap of 5.26 eV is HSE06's by our DFT code on r²SCAN's structure, plus the 0.05 eV by which relaxing widened it at the cell's k-point.", "With r²SCAN, VASP also relaxed the states that are stable or nearly so in a larger supercell, of 144 atoms whose images lie 12.5 Å apart, and corrected them likewise. That changed their energies by +0.13 eV at +2, +0.15 eV at +1, +0.10 eV at 0, +0.17 eV at −1, +0.18 eV at −2, +0.08 eV at −3 and +0.17 eV at −4. HSE06 wasn't run in that cell, and its energies at those charges are given the same changes.", "Its levels in HSE06 aren't settled, since not every run finished soundly.", "Counting from the valence-band top, the study from r²SCAN's energies, in HSE06's gap of 5.21 eV on r²SCAN's structure, has (+2/+1) at 0.16 eV; (+1/0) at 0.88 eV; (0/−4) at 1.90 eV.", "These further numbers aren't settled. By HSE06's own states, at +1, 0, −1, −2, −3 and −4, (+1/0) lies 0.90 eV above the valence-band top, the metastable (−3/−4) lies 1.89 eV above the valence-band top and (0/−4) lies 2.05 eV above the valence-band top."]}, "run_times": {"this_property": ["Our DFT code, r²SCAN single point (12 atoms, 72 k-points): 8 s on 4 vCPUs (AMD EPYC).", "Our DFT code, HSE06 single point with band energies (12 atoms, 40 k-points, bands at 5 k-points): 29 s on 16 vCPUs (AMD EPYC).", "Our DFT code, r²SCAN single point with band energies (12 atoms, 126 k-points, bands at 4 k-points): 7 s on 4 vCPUs (AMD EPYC).", "Our DFT code, r²SCAN DFPT Γ-point phonons, permittivity and Born charges with their ground state (12 atoms, 72 k-points, further k-points of its own for the field's response): 28 s on 16 vCPUs (Intel Xeon).", "pydefect, finite-size charge corrections, 91 runs: 2 to 5 s each on 4 vCPUs, summing to 3.9 min.", "Its runs, timed or not, include those on the perfect crystal, and the semilocal search for the defect's structures."]}}